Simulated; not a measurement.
{"material": "amorphous Ge₂₉As₁₂Te₅₉", "family": "infrared chalcogenide glasses", "design": {"base": "Te", "second": "Ge", "second_percent": 29, "third": "As", "third_percent": 12, "fourth": null, "fourth_percent": 0}, "nominal_atomic_percent": {"As": 12.0, "Ge": 29.0, "Te": 59.0}, "method": "One cell of this glass, which learned potentials quenched from the melt and DFT then relaxed. One cell's values scatter about the glass's. The melts were cooled under a load, which was chosen to bring six trial glasses near their measured densities. So fast a quench leaves more disorder than a real glass has, and the composition may really crystallise or unmix. VASP then calculated the cells in r²SCAN+rVV10 at one k-point, without spin. A cell counts as relaxed if no force is over 0.15 eV/Å. A learned potential proposes how the ions follow a strain or a field, and directions in which it slides are pinned. That can leave one cell's modulus a fifth too high. The moduli are Voigt's averages, an upper bound. Neighbours are counted within 0.4 Å of the sum of their covalent radii but not across four-membered rings, and their means are over the atoms. The mean bond length averages each kind of bond's median. The formation energy is from the elements' crystals and molecules, whose runs had their own cutoff and k-meshes, with no correction. The electrons' responses are plain r²SCAN's. The spectrum is of independent electrons on a finer mesh, with the empty bands raised by HSE06's shift. Tauc's line is fitted where α is 100,000 to 400,000 per cm. The index is at 1550 nm, from that spectrum alone. The index leaves out the defects' absorption, below the Tauc gap or under 0.25 eV in r²SCAN. A nearly gapless cell's index can be a fifth from the others'.", "check_against_measurements": {"summary": "Against measurements on chalcogenide films and glasses, this method's mean error, and its root-mean-square error in a change, were: density 3% low and 4% (32 cases, and 1 with no value); Young's modulus 14% low and 20% (32 cases); index 7% high and 11% (18 cases); dielectric constant κ 4% high and 24% (8 cases, and 2 with no value); Tauc gap 22% low and 29% (27 cases). Over amorphous materials of all sorts, they were 1% high and 2% for 50 bond lengths, and 1% high and 13% for 53 coordination numbers. Between like materials the Tauc gap did no better than predicting no change. There were too few cases to judge dielectric constant κ. No formation energy or thermal conductivity was compared.", "properties": {"density": {"bar": "met", "least_change_taken_as_resolved": "10%"}, "Young's modulus": {"bar": "missed, with an error in a change of 20%, against a bar of 13% and 44% for predicting no change", "least_change_taken_as_resolved": "22%"}, "refractive index": {"bar": "missed, with an error in a change of 11%, against a bar of 3.5% and 22% for predicting no change", "least_change_taken_as_resolved": "13%"}, "mean bond length": {"bar": "missed, with an error in a change of 2.7% among films, against a bar of 2% and 22% for predicting no change", "least_change_taken_as_resolved": "4%"}, "mean coordination number": {"bar": "missed, with an error in a change of 13% (15% among films), against a bar of 10% and 69% for predicting no change", "least_change_taken_as_resolved": "17%"}}, "failed": {"Tauc gap, between like materials": "an error in a change of 29%, against a bar of 9% and 24% for predicting no change"}}, "atoms_in_the_cell": {"As": 12, "Ge": 29, "Te": 59}, "density_g_per_cm3": 5.404, "youngs_modulus_gpa": 22.642, "mean_coordination": 2.74, "mean_bond_length_angstrom": 2.653, "formation_energy_ev_per_atom": 0.051, "static_dielectric_constant": 26.294, "refractive_index": 4.258, "tauc_gap_ev": 0.821, "bulk_modulus_gpa": 18.846, "shear_modulus_gpa": 8.71, "electronic_dielectric_constant": 14.862, "hse06_gap_between_levels_at_gamma_ev": 0.831, "failures": [], "structure_from_the_learned_potential": {"cubic_cell_side_angstrom": 14.691, "positions_angstrom": {"As": [[5.79, 0.049, 13.641], [12.054, 14.197, 4.094], [10.258, 3.833, 0.588], [2.397, 7.523, 3.094], [2.841, 3.773, 4.785], [14.617, 1.74, 6.116], [6.251, 6.491, 4.442], [5.49, 8.492, 5.644], [6.002, 10.633, 13.566], [5.481, 12.566, 9.923], [3.936, 14.58, 9.808], [5.292, 1.889, 12.047]], "Ge": [[10.851, 10.523, 3.226], [0.58, 4.892, 11.832], [6.628, 5.411, 9.974], [13.436, 12.589, 5.345], [4.496, 6.371, 2.687], [7.465, 1.824, 10.814], [12.973, 13.643, 1.888], [3.642, 9.293, 4.212], [1.509, 12.124, 10.542], [2.133, 6.19, 5.158], [13.914, 4.88, 7.963], [9.09, 7.493, 10.017], [8.232, 0.091, 13.862], [7.033, 3.057, 4.165], [14.457, 0.513, 13.956], [14.274, 10.619, 11.367], [11.027, 10.071, 8.37], [9.468, 8.474, 2.442], [14.561, 10.025, 3.056], [12.038, 5.554, 0.106], [12.813, 7.428, 10.627], [6.876, 0.111, 7.179], [4.627, 5.79, 12.606], [1.764, 8.366, 12.47], [10.41, 4.062, 10.195], [5.204, 12.697, 12.395], [12.99, 5.073, 3.93], [8.997, 4.923, 3.805], [4.266, 9.906, 0.474]], "Te": [[2.686, 13.359, 12.553], [2.011, 10.059, 6.077], [3.458, 10.533, 9.613], [2.082, 5.931, 13.715], [6.244, 0.418, 3.222], [3.715, 0.306, 2.035], [10.929, 7.831, 14.166], [7.633, 11.042, 7.89], [2.059, 13.535, 8.329], [8.135, 6.105, 12.031], [4.219, 4.595, 10.18], [8.6, 1.415, 5.732], [1.625, 2.316, 14.038], [1.385, 3.237, 7.76], [12.049, 0.755, 0.254], [9.307, 12.435, 13.756], [3.297, 7.483, 7.156], [4.336, 8.694, 11.55], [12.683, 10.076, 5.149], [7.455, 9.753, 3.941], [5.873, 3.663, 13.862], [13.603, 9.6, 8.997], [0.293, 2.942, 3.8], [7.997, 3.472, 8.841], [9.84, 12.844, 3.827], [9.137, 9.327, 6.184], [3.642, 0.386, 4.906], [9.555, 1.778, 12.347], [5.539, 7.596, 0.639], [6.026, 12.532, 6.184], [1.093, 12.287, 4.215], [7.885, 14.246, 9.589], [10.761, 12.689, 8.011], [12.616, 11.095, 1.296], [10.677, 7.021, 4.397], [10.978, 3.18, 3.026], [6.953, 7.496, 8.516], [14.382, 6.657, 5.928], [9.894, 9.8, 10.78], [4.303, 11.322, 2.703], [4.725, 1.464, 7.701], [13.455, 8.636, 13.161], [11.757, 2.003, 9.011], [10.948, 6.184, 8.577], [12.198, 2.843, 6.429], [5.483, 4.478, 5.98], [8.484, 1.165, 1.505], [14.042, 14.624, 11.417], [12.493, 12.427, 12.051], [14.059, 6.046, 1.652], [0.627, 6.562, 9.844], [3.9, 3.888, 2.299], [1.77, 9.855, 0.015], [12.77, 4.472, 12.458], [1.54, 2.532, 11.248], [8.413, 5.577, 1.261], [7.362, 11.783, 0.888], [0.774, 13.645, 1.104], [13.417, 13.383, 7.82]]}}, "structure_relaxed_by_dft": {"cubic_cell_side_angstrom": 14.792, "positions_angstrom": {"As": [[5.871, 0.058, 13.805], [12.092, 14.293, 4.101], [10.419, 3.967, 0.929], [2.421, 7.542, 3.014], [3.022, 3.755, 4.81], [0.064, 1.502, 6.257], [6.21, 6.626, 4.638], [5.33, 8.624, 5.766], [6.233, 10.74, 13.732], [5.64, 12.681, 10.025], [4.015, 14.667, 10.005], [5.352, 1.912, 12.201]], "Ge": [[10.792, 10.6, 3.043], [0.389, 5.004, 11.905], [6.734, 5.432, 10.137], [13.478, 12.66, 5.332], [4.587, 6.453, 2.733], [7.539, 1.82, 10.958], [13.039, 13.823, 1.883], [3.519, 9.338, 4.246], [1.732, 12.007, 10.746], [2.069, 6.147, 5.042], [13.798, 4.652, 8.032], [9.145, 7.575, 10.114], [8.317, 0.19, 14.093], [6.965, 3.025, 4.238], [14.561, 0.648, 14.094], [14.205, 11.029, 11.201], [11.075, 10.008, 8.289], [9.376, 8.376, 2.027], [14.576, 10.189, 2.904], [12.075, 5.717, 0.204], [12.804, 7.719, 10.688], [6.938, 14.758, 7.354], [4.655, 5.86, 12.725], [1.9, 8.519, 12.321], [10.454, 4.146, 10.248], [5.338, 12.769, 12.544], [13.523, 4.581, 3.717], [8.925, 5.173, 4.183], [4.402, 9.94, 0.437]], "Te": [[2.768, 13.324, 12.753], [1.78, 10.035, 6.066], [3.663, 10.494, 9.721], [2.012, 6.099, 13.656], [6.262, 0.431, 3.359], [3.783, 0.335, 1.987], [10.97, 8.0, 14.58], [7.952, 11.091, 7.984], [2.005, 13.626, 8.68], [8.27, 6.163, 12.178], [4.301, 4.578, 10.361], [8.541, 1.414, 5.856], [1.674, 2.423, 14.16], [1.329, 3.227, 7.801], [12.203, 1.007, 0.368], [9.49, 12.676, 14.004], [2.862, 7.489, 7.155], [4.658, 8.759, 11.65], [12.675, 10.192, 4.973], [7.207, 9.712, 4.109], [5.978, 3.745, 13.96], [13.709, 9.734, 8.926], [0.357, 2.506, 3.767], [8.058, 3.47, 8.933], [9.897, 12.978, 3.742], [9.211, 9.08, 5.989], [3.505, 0.396, 4.776], [9.626, 1.84, 12.529], [5.723, 7.653, 0.716], [6.479, 12.49, 6.107], [1.024, 12.37, 4.126], [8.013, 14.293, 9.792], [10.791, 12.603, 7.785], [12.606, 11.315, 1.17], [10.7, 7.247, 4.157], [11.109, 3.375, 3.397], [6.984, 7.502, 8.634], [14.247, 6.327, 5.607], [9.986, 9.921, 10.794], [4.304, 11.314, 2.697], [4.804, 1.343, 7.871], [13.758, 9.216, 12.979], [12.087, 2.157, 9.25], [10.964, 6.272, 8.619], [12.306, 2.286, 6.499], [5.347, 4.502, 6.092], [8.464, 1.336, 1.639], [14.144, 0.254, 11.528], [12.424, 12.862, 11.713], [14.292, 5.816, 1.573], [0.373, 6.523, 9.803], [4.075, 3.921, 2.357], [1.909, 9.874, 14.649], [12.674, 4.637, 12.644], [1.519, 2.693, 11.39], [8.43, 5.583, 1.524], [7.559, 11.868, 1.008], [0.756, 13.773, 1.072], [13.534, 13.352, 7.811]]}}, "run_times": ["melt and quench on a learned NEP in LAMMPS, and an anneal on PET-MAD-S 1.6, 6 runs (100 atoms): 785 to 824 s each on 4 vCPUs (AMD EPYC).", "r²SCAN+rVV10 relaxation in VASP, 6 runs (100 atoms): 827 to 2,370 s each on 16 vCPUs (AMD EPYC, Intel Xeon).", "r²SCAN response to a field in VASP, 3 runs (100 atoms): 1,444 to 4,197 s each on 16 vCPUs (Intel Xeon).", "r²SCAN+rVV10 force constants in VASP, 3 runs (100 atoms): 592 to 845 s each on 16 vCPUs (AMD EPYC, Intel Xeon).", "r²SCAN+rVV10 elastic constants in VASP, 6 runs (100 atoms): 971 to 2,530 s each on 16 vCPUs (AMD EPYC, Intel Xeon).", "HSE06 levels in VASP, 4 runs (100 atoms): 169 to 253 s each on 16 vCPUs (AMD EPYC, Intel Xeon).", "r²SCAN optical spectrum in VASP, 4 runs (100 atoms): 366 to 1,021 s each on 16 vCPUs (AMD EPYC, Intel Xeon).", "r²SCAN response to a field in VASP, with no result: 94 s on 16 vCPUs (AMD EPYC)."]}